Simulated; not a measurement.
{"formula": "Zr3Zn3C", "space_group": "Fd-3m", "property": "relaxed structure and formation energy", "method": {"name": "r²SCAN", "program": "dft", "known_error": "On alloys and other crystals with few anions or none in our tests, it missed measured formation enthalpies by 0.05 eV per atom and volumes by 1.5% on average. Its competing phases and elements may have used one too. Put on one zero, their energies agreed within 0.13 meV per atom in nine of ten, but about one magnetic run in fifty ended in another state."}, "notes": ["A learned potential took the relaxation's first steps, and DFT finished it. No distortion of lower symmetry was looked for, except any that an order of spins or orbitals brings, so the crystal may be unstable against one.", "The hull is built from a list of measured and predicted phases of these elements, in the same method. Most of those were relaxed by a learned potential and then loosely by DFT, which in a few left the potential's cell as it was.", "In our tests the cohesive energies of 22 transition metals missed by 0.4 eV per atom on average, and a compound carries its elements' errors in proportion.", "The states at the Fermi level are averaged over about 0.1 eV.", "A label such as Zn1 counts that element's sites, in the structure's order.", "The formation energy is relative to ω-Zr (lower in r²SCAN than its usual form), hcp Zn and graphite.", "Our list of phases has no other structure of this formula, so none was compared."], "structure": {"origin_choice": 2, "cell": {"a": 12.182}, "sites": [["Zr", "48f", 0.4342, 0.125, 0.125], ["Zn", "16c", 0, 0, 0], ["Zn", "32e", 0.2047, 0.2047, 0.2047], ["C", "16d", 0.5, 0.5, 0.5]], "relaxed_in": "r²SCAN", "before_relaxation": {"source": "a calculated one from the Materials Project", "space_group": "Fd-3m", "origin_choice": 2, "cell": {"a": 12.186}, "sites": [["Zr", "48f", 0.434, 0.125, 0.125], ["Zn", "16c", 0, 0, 0], ["Zn", "32e", 0.2048, 0.2048, 0.2048], ["C", "16d", 0.5, 0.5, 0.5]]}}, "values": {"formation_energy_eV_per_atom": -0.565, "energy_above_hull_meV_per_atom": 0, "cohesive_energy_eV_per_atom": 4.72, "band_gap_eV": 0.0, "states_at_fermi_level_per_eV_per_atom": 0.7, "unenhanced_sommerfeld_coefficient_mJ_per_K2_per_mol_of_atoms": 1.64, "density_g_per_cm3": 7.08, "volume_Å3_per_atom": 16.14, "magnetic_order": "none", "dimensions_of_bonding": 3, "is_polar": false, "nearest_neighbours_Å": {"Zr–C": 2.3, "Zn–Zn": 2.61}, "neighbours": {"Zr": "2 C at 2.30 Å (139° apart), 6 Zn (2 at 2.94 and 4 at 3.11 Å) and 8 Zr (4 at 3.21 and 4 at 3.29 Å)", "Zn1": "6 Zn at 2.61 Å and 6 Zr at 3.11 Å [icosahedron]", "Zn2": "6 Zn (3 at 2.61 and 3 at 2.75 Å) and 6 Zr (3 at 2.94 and 3 at 3.11 Å) [icosahedron]", "C": "6 Zr at 2.30 Å [CZr₆ octahedron]"}, "lowest_mixture_of_other_formulas": [{"formula": "ZrZn2", "space_group": "Fd-3m", "share_of_atoms": 0.643, "formation_energy_eV_per_atom": -0.374, "structure_is_from": "the Materials Project"}, {"formula": "Zr3C2", "space_group": "Fddd", "share_of_atoms": 0.357, "formation_energy_eV_per_atom": -0.885, "structure_is_from": "OQMD"}], "energy_above_that_mixture_meV_per_atom": -8}, "notes_on_the_results": {"notes": ["The relaxed crystal is itself among the listed phases, one from the Materials Project, and the Materials Project or the COD lists a sample in its space group.", "No lower state came from starting with parallel or opposed spins."]}, "run_times": {"relaxation_and_ground_state": ["The learned potential PET-MAD, first guess at the structure, which DFT may not use (28 atoms): 13 s on 4 vCPUs (AMD EPYC).", "r²SCAN single point, 6 runs (28 atoms): from 12 s (4×4×4 k-mesh, light settings) to 44 s (4×4×4 k-mesh, spin-polarised, light settings) on 4 vCPUs (AMD EPYC), summing to 3.0 min.", "r²SCAN single point, 6 runs: from 11 s (28 atoms, 6×6×6 k-mesh) to 23 s (28 atoms, 4×4×4 k-mesh, spin-polarised, light settings) on 16 vCPUs (AMD EPYC), summing to 1.9 min.", "r²SCAN relaxation (28 atoms, 5×5×5 k-mesh, 4 steps): 7 s on 16 vCPUs (AMD EPYC).", "r²SCAN single point with band energies (28 atoms, 5×5×5 k-mesh, bands at 29 k-points): 11 s on 16 vCPUs (AMD EPYC).", "Together these used 48 vCPU-minutes."]}}